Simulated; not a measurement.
{"formula": "BaPt2Ge2", "space_group": "I4/mmm", "property": "relaxed structure and formation energy", "method": {"name": "r²SCAN", "program": "our DFT code", "known_error": "On alloys and other crystals with few anions or none in our tests, it missed measured formation enthalpies by 0.05 eV per atom and volumes by 1.5% on average. Its competing phases and elements may have used any of our builds. Put on one zero, their energies agreed within 0.13 meV per atom in nine of ten, but about one magnetic run in fifty ended in another state."}, "notes": ["A learned potential took the relaxation's first steps, and DFT finished it. No distortion of lower symmetry was looked for, except any that an order of spins or orbitals brings, so the crystal may be unstable against one.", "The values with spin–orbit coupling rest on a further run, with no atom moved. All the others leave it out. In our tests on six compounds, our DFT code and VASP differed by 0.01 eV per atom on average in the coupling's effect on the formation energy.", "The hull is built from a list of measured and predicted phases of these elements, in the same method. Most of those were relaxed by a learned potential and then loosely by DFT, which in a few left the potential's cell as it was.", "In our tests the cohesive energies of 22 transition metals missed by 0.4 eV per atom on average, and a compound carries its elements' errors in proportion.", "The states at the Fermi level are averaged over about 0.1 eV.", "The formation energy is relative to bcc Ba, fcc Pt and diamond Ge."], "structure": {"cell": {"a": 4.561, "c": 10.347}, "sites": [["Ba", "2a", 0, 0, 0], ["Pt", "4e", 0, 0, 0.3563], ["Ge", "4d", 0, 0.5, 0.25]], "relaxed_in": "r²SCAN", "before_relaxation": {"source": "a calculated one from the Alexandria database", "space_group": "I4/mmm", "cell": {"a": 4.565, "c": 10.562}, "sites": [["Ba", "2a", 0, 0, 0], ["Pt", "4e", 0, 0, 0.3605], ["Ge", "4d", 0, 0.5, 0.25]]}}, "values": {"formation_energy_eV_per_atom": -0.769, "energy_above_hull_meV_per_atom": 81, "cohesive_energy_eV_per_atom": 5.0, "band_gap_eV": 0.0, "states_at_fermi_level_per_eV_per_atom": 0.44, "unenhanced_sommerfeld_coefficient_mJ_per_K2_per_mol_of_atoms": 1.03, "density_g_per_cm3": 10.38, "volume_Å3_per_atom": 21.52, "magnetic_order": "none", "formation_energy_with_spin_orbit_eV_per_atom": -0.746, "band_gap_with_spin_orbit_eV": 0.0, "states_at_fermi_level_with_spin_orbit_per_eV_per_atom": 0.42, "dimensions_of_bonding": 3, "is_polar": false, "nearest_neighbours_Å": {"Pt–Ge": 2.53, "Ba–Ge": 3.45}, "neighbours": {"Ba": "8 Ge at 3.45 Å and 10 Pt (8 at 3.55 and 2 at 3.69 Å)", "Pt": "4 Ge at 2.53 Å, 1 Pt at 2.97 Å and 5 Ba (4 at 3.55 and 1 at 3.69 Å)", "Ge": "4 Pt at 2.53 Å, 4 Ge at 3.23 Å and 4 Ba at 3.45 Å"}, "lowest_mixture_of_other_formulas": [{"formula": "BaPtGe", "space_group": "P2_13", "share_of_atoms": 0.6, "formation_energy_eV_per_atom": -1.021, "structure_is_from": "the Materials Project"}, {"formula": "PtGe", "space_group": "Pnma", "share_of_atoms": 0.4, "formation_energy_eV_per_atom": -0.471, "structure_is_from": "the Materials Project"}], "energy_above_that_mixture_meV_per_atom": 32}, "notes_on_the_results": {"notes": ["The crystal lies 81 meV per atom above another structure of this formula, one from OQMD in space group C2/c. That structure has a formation energy of −0.850 eV per atom and 23.2 Å³ per atom, and is listed with 10 atoms in its primitive cell. On its own mesh of k-points, that structure's gap is zero in r²SCAN.", "No lower state came from starting with parallel spins."]}, "run_times": {"relaxation_and_ground_state": ["The learned potential PET-MAD, first guess at the structure, which DFT may not use (5 atoms): 8 s on 4 vCPUs (AMD EPYC).", "Our DFT code, r²SCAN single point, 5 runs (5 atoms): from 5 s (75 k-points, spin-polarised) to 16 s (864 k-points) on 4 vCPUs (Intel Xeon), summing to 56 s.", "Our DFT code, r²SCAN relaxation, 2 runs (5 atoms, 5 steps): 18 s (400 k-points) and 25 s (864 k-points) on 4 vCPUs (Intel Xeon).", "Our DFT code, r²SCAN single point with band energies (5 atoms, 400 k-points, bands at 199 k-points): 19 s on 4 vCPUs (Intel Xeon).", "Our DFT code, r²SCAN single point with density of states (5 atoms, 243 k-points, 1,944-point k-mesh for the density of states): 22 s on 4 vCPUs (Intel Xeon).", "Our DFT code, r²SCAN+SOC single point with density of states (5 atoms, 243 k-points, 1,944-point k-mesh for the density of states): 17 s on 16 vCPUs (Intel Xeon).", "Together these used 14 vCPU-minutes."]}}